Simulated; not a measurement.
{"formula": "Sc5Zn2Te", "space_group": "I4/mcm", "property": "electric field gradients and quadrupole couplings", "method": {"name": "r²SCAN", "program": "dft", "known_error": "In our tests on 74 crystals, none a known magnet or with a U, 83 quadrupole couplings lay typically 10% from the measured ones, but small ones can be far off, and in four salts with nearly degenerate d orbitals Fe's Mössbauer splittings were mostly 1.6 to 3 times too large."}, "notes": ["The gradients are for atoms at rest. Vzz is the tensor's principal value of largest size. A coupling is the size of eQVzz/h, for the isotope's tabulated quadrupole moment Q (Stone, IAEA, INDC(NDS)-0833, 2021). A site's number counts its element's sites in the structure's order.", "Spin–orbit coupling is left out, which can move the gradients at and beside Te. In our tests it moved some heavy elements' by next to nothing, and Bi's in Bi₂Se₃ by over half.", "The gradients are those of the magnetic state, whose order, uneven filling of the orbitals or slight distortion can give a site a gradient or an asymmetry that the structure's symmetry forbids. Where it makes a site's atoms differ, the largest is given. An NQR line leaves out the hyperfine field of that order, which would split it."], "caution": "Some of these results are doubtful; see the notes after them.", "structure": {"cell": {"a": 7.576, "c": 11.838}, "sites": [["Sc", "4c", 0, 0, 0], ["Sc", "16l", 0.1542, 0.6542, 0.1431], ["Zn", "8h", 0.3608, 0.8608, 0], ["Te", "4a", 0, 0, 0.25]], "relaxed_in": "r²SCAN", "starting_structure": "a calculated one from the Alexandria database"}, "values": {"sites": {"Sc1": {"Vzz_1e21_V_per_m2": 6.77, "asymmetry": 0.0, "Vzz_axis": "along c (towards a neighbouring Te)", "isotope": "45Sc", "quadrupole_coupling_size_MHz": 36.0, "highest_NQR_line_MHz": 7.72}, "Sc2": {"Vzz_1e21_V_per_m2": -2.18, "asymmetry": 0.73, "Vzz_axis": "towards a neighbouring Zn", "isotope": "45Sc", "quadrupole_coupling_size_MHz": 11.6, "highest_NQR_line_MHz": 2.34}, "Zn": {"Vzz_1e21_V_per_m2": -4.44, "asymmetry": 0.78, "isotope": "67Zn", "quadrupole_coupling_size_MHz": 13.1, "highest_NQR_line_MHz": 3.59}, "Te": {"Vzz_1e21_V_per_m2": -7.06, "asymmetry": 0.0}}}, "ground_state": {"method": "r²SCAN", "program": "dft", "energy_above_hull_meV_per_atom": 23, "magnetic_order": "ferromagnetic"}, "notes_on_the_results": {"notes": ["At Zn and Te, a coarser mesh of k-points may change the gradient by up to a quarter, or by 0.04 × 10²¹ V/m² where it is small.", "The remaining notes are on the crystal's structure and ground state.", "DFT often gives a metal weak moments that the real one lacks, so this one's may not be real."]}, "run_times": {"this_property": ["r²SCAN single point with electric field gradients, 2 runs (16 atoms, spin-polarised): 19 s (7×7×7 k-mesh) and 51 s (600 k-points) on 16 vCPUs (AMD EPYC)."]}}